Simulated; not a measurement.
{"formula": "La4Ti5Si4O22", "space_group": "C2/m", "property": "infrared spectrum", "method": {"name": "r²SCAN+U (U = 1.4 eV on Ti), from the harmonic vibrations at Γ and the Born charges, with those charges from Berry phases, and with the electronic permittivity in PBEsol+U (U = 4 eV on Ti)", "program": "dft", "known_error": "In our tests of r²SCAN on 200 measured infrared and Raman lines of 41 crystals, half of the frequencies were within 1.6% and nine in ten within 7%, soft ones worst, but no intensity was compared with a measurement; none of those tests was on a magnet."}, "notes": ["By symmetry, the optical modes are 27Ag + 18Bg, seen in Raman spectra alone; and 23Au + 34Bu, seen in infrared spectra alone.", "Only a few kinds of bond are examined in naming a mode's motion, so it may also stretch others.", "The magnetic order has less symmetry than the atoms, and the modes are averaged over its domains, so any splitting that it causes is left out.", "The lines are at their harmonic, transverse frequencies. Stability away from Γ wasn't calculated. Intensities are areas, averaged over directions and for a mole of the formula as it's written. A relative one has the largest as 100, and is null where symmetry forbids the line. Brackets give the direction of the field that is absorbed. Only the main shares of the kinetic energy are given.", "The remaining notes are on the crystal's structure and ground state.", "r²SCAN+U can choose the wrong magnetic order, or give one to a crystal that really has none.", "A U can give moments to a compound with one d electron that really has none, as it does the metal SrVO₃, and VO₂, whose ions really pair."], "caution": "The crystal's structure or ground state is in some doubt; see the notes after the results.", "values": {"infrared_active_lines": 57, "strongest_line_cm-1": 355, "its_intensity_km_per_mol": 5147, "total_intensity_km_per_mol": 39481, "highest_polar_longitudinal_frequency_cm-1": 1181, "lines": [{"frequency_cm-1": 51, "symmetry": "Bg", "relative_intensity": null, "raman_active": true, "kinetic_energy": "La 61%, O 38%"}, {"frequency_cm-1": 65, "symmetry": "Au (∥ b)", "relative_intensity": 3, "raman_active": false, "kinetic_energy": "La 51%, O 34%"}, {"frequency_cm-1": 85, "symmetry": "Bu (⊥ b)", "relative_intensity": 1, "raman_active": false, "kinetic_energy": "O 49%, Ti 27%, La 16%"}, {"frequency_cm-1": 85, "symmetry": "Au (∥ b)", "relative_intensity": 13, "raman_active": false, "kinetic_energy": "La 60%, O 28%"}, {"frequency_cm-1": 87, "symmetry": "Bg", "relative_intensity": null, "raman_active": true, "kinetic_energy": "La 60%, O 38%"}, {"frequency_cm-1": 94, "symmetry": "Ag", "relative_intensity": null, "raman_active": true, "kinetic_energy": "La 90%"}, {"frequency_cm-1": 107, "symmetry": "Bu (⊥ b)", "relative_intensity": 0, "raman_active": false, "kinetic_energy": "La 68%, O 23%"}, {"frequency_cm-1": 110, "symmetry": "Au (∥ b)", "relative_intensity": 0, "raman_active": false, "kinetic_energy": "Ti 54%, O 33%"}, {"frequency_cm-1": 117, "symmetry": "Bg", "relative_intensity": null, "raman_active": true, "kinetic_energy": "La 52%, O 43%"}, {"frequency_cm-1": 118, "symmetry": "Bu (⊥ b)", "relative_intensity": 0, "raman_active": false, "kinetic_energy": "La 45%, Ti 44%"}, {"frequency_cm-1": 120, "symmetry": "Ag", "relative_intensity": null, "raman_active": true, "kinetic_energy": "La 66%, O 32%"}, {"frequency_cm-1": 127, "symmetry": "Ag", "relative_intensity": null, "raman_active": true, "kinetic_energy": "O 57%, La 37%"}, {"frequency_cm-1": 143, "symmetry": "Bu (⊥ b)", "relative_intensity": 3, "raman_active": false, "kinetic_energy": "La 74%, Ti 19%"}, {"frequency_cm-1": 143, "symmetry": "Au (∥ b)", "relative_intensity": 2, "raman_active": false, "kinetic_energy": "O 49%, Ti 39%"}, {"frequency_cm-1": 145, "symmetry": "Ag", "relative_intensity": null, "raman_active": true, "kinetic_energy": "La 71%, O 20%"}, {"frequency_cm-1": 152, "symmetry": "Bu (⊥ b)", "relative_intensity": 11, "raman_active": false, "kinetic_energy": "La 39%, O 26%, Ti 23%"}, {"frequency_cm-1": 163, "symmetry": "Au (∥ b)", "relative_intensity": 26, "raman_active": false, "kinetic_energy": "O 56%, Ti 41%"}, {"frequency_cm-1": 166, "symmetry": "Bg", "relative_intensity": null, "raman_active": true, "kinetic_energy": "O 80%, La 18%"}, {"frequency_cm-1": 168, "symmetry": "Au (∥ b)", "relative_intensity": 2, "raman_active": false, "kinetic_energy": "Ti 51%, O 45%"}, {"frequency_cm-1": 169, "symmetry": "Bu (⊥ b)", "relative_intensity": 13, "raman_active": false, "kinetic_energy": "O 48%, Ti 22%, La 18%"}, {"frequency_cm-1": 173, "symmetry": "Bg", "relative_intensity": null, "raman_active": true, "kinetic_energy": "O 74%, Si 24%", "motion": "shifts Si₂O₇ groups"}, {"frequency_cm-1": 176, "symmetry": "Ag", "relative_intensity": null, "raman_active": true, "kinetic_energy": "O 53%, La 30%, Si 17%"}, {"frequency_cm-1": 178, "symmetry": "Bu (⊥ b)", "relative_intensity": 1, "raman_active": false, "kinetic_energy": "Ti 76%"}, {"frequency_cm-1": 179, "symmetry": "Ag", "relative_intensity": null, "raman_active": true, "kinetic_energy": "La 93%"}, {"frequency_cm-1": 207, "symmetry": "Au (∥ b)", "relative_intensity": 11, "raman_active": false, "kinetic_energy": "O 63%, Ti 20%"}, {"frequency_cm-1": 215, "symmetry": "Au (∥ b)", "relative_intensity": 3, "raman_active": false, "kinetic_energy": "O 70%, Ti 22%"}, {"frequency_cm-1": 218, "symmetry": "Bg", "relative_intensity": null, "raman_active": true, "kinetic_energy": "O 91%"}, {"frequency_cm-1": 219, "symmetry": "Bu (⊥ b)", "relative_intensity": 10, "raman_active": false, "kinetic_energy": "O 69%, Si 16%", "motion": "turns Si₂O₇ groups"}, {"frequency_cm-1": 228, "symmetry": "Ag", "relative_intensity": null, "raman_active": true, "kinetic_energy": "O 88%"}, {"frequency_cm-1": 236, "symmetry": "Bu (⊥ b)", "relative_intensity": 15, "raman_active": false, "kinetic_energy": "Ti 52%, O 41%"}, {"frequency_cm-1": 248, "symmetry": "Bu (⊥ b)", "relative_intensity": 2, "raman_active": false, "kinetic_energy": "Ti 52%, O 44%"}, {"frequency_cm-1": 249, "symmetry": "Au (∥ b)", "relative_intensity": 4, "raman_active": false, "kinetic_energy": "Ti 69%, O 31%"}, {"frequency_cm-1": 251, "symmetry": "Ag", "relative_intensity": null, "raman_active": true, "kinetic_energy": "O 72%, Si 27%"}, {"frequency_cm-1": 257, "symmetry": "Au (∥ b)", "relative_intensity": 12, "raman_active": false, "kinetic_energy": "Ti 66%, O 31%"}, {"frequency_cm-1": 264, "symmetry": "Bu (⊥ b)", "relative_intensity": 28, "raman_active": false, "kinetic_energy": "O 49%, Ti 45%"}, {"frequency_cm-1": 269, "symmetry": "Au (∥ b)", "relative_intensity": 0, "raman_active": false, "kinetic_energy": "O 67%, Ti 33%"}, {"frequency_cm-1": 273, "symmetry": "Bg", "relative_intensity": null, "raman_active": true, "kinetic_energy": "O 97%"}, {"frequency_cm-1": 275, "symmetry": "Bg", "relative_intensity": null, "raman_active": true, "kinetic_energy": "O 88%"}, {"frequency_cm-1": 286, "symmetry": "Au (∥ b)", "relative_intensity": 14, "raman_active": false, "kinetic_energy": "Ti 47%, O 44%"}, {"frequency_cm-1": 291, "symmetry": "Bu (⊥ b)", "relative_intensity": 10, "raman_active": false, "kinetic_energy": "Ti 55%, O 33%"}, {"frequency_cm-1": 296, "symmetry": "Bu (⊥ b)", "relative_intensity": 2, "raman_active": false, "kinetic_energy": "Ti 48%, O 43%"}, {"frequency_cm-1": 307, "symmetry": "Ag", "relative_intensity": null, "raman_active": true, "kinetic_energy": "O 88%"}, {"frequency_cm-1": 309, "symmetry": "Au (∥ b)", "relative_intensity": 9, "raman_active": false, "kinetic_energy": "O 64%, Ti 26%"}, {"frequency_cm-1": 312, "symmetry": "Bu (⊥ b)", "relative_intensity": 17, "raman_active": false, "kinetic_energy": "O 77%, Ti 21%"}, {"frequency_cm-1": 324, "symmetry": "Ag", "relative_intensity": null, "raman_active": true, "kinetic_energy": "O 97%"}, {"frequency_cm-1": 332, "symmetry": "Bu (⊥ b)", "relative_intensity": 45, "raman_active": false, "kinetic_energy": "O 49%, Ti 44%"}, {"frequency_cm-1": 334, "symmetry": "Ag", "relative_intensity": null, "raman_active": true, "kinetic_energy": "O 90%", "motion": "bends Si₂O₇ groups"}, {"frequency_cm-1": 338, "symmetry": "Ag", "relative_intensity": null, "raman_active": true, "kinetic_energy": "O 91%", "motion": "bends Si₂O₇ groups"}, {"frequency_cm-1": 339, "symmetry": "Bu (⊥ b)", "relative_intensity": 19, "raman_active": false, "kinetic_energy": "O 79%", "motion": "bends Si₂O₇ groups"}, {"frequency_cm-1": 354, "symmetry": "Bg", "relative_intensity": null, "raman_active": true, "kinetic_energy": "O 99%"}, {"frequency_cm-1": 355, "symmetry": "Au (∥ b)", "relative_intensity": 100, "raman_active": false, "kinetic_energy": "O 73%, Ti 26%", "motion": "stretches Ti–O"}, {"frequency_cm-1": 358, "symmetry": "Bu (⊥ b)", "relative_intensity": 15, "raman_active": false, "kinetic_energy": "O 58%, Ti 36%"}, {"frequency_cm-1": 362, "symmetry": "Bg", "relative_intensity": null, "raman_active": true, "kinetic_energy": "O 99%", "motion": "bends Si₂O₇ groups"}, {"frequency_cm-1": 364, "symmetry": "Au (∥ b)", "relative_intensity": 3, "raman_active": false, "kinetic_energy": "O 91%", "motion": "bends Si₂O₇ groups"}, {"frequency_cm-1": 373, "symmetry": "Bu (⊥ b)", "relative_intensity": 4, "raman_active": false, "kinetic_energy": "O 68%, Ti 31%"}, {"frequency_cm-1": 388, "symmetry": "Bg", "relative_intensity": null, "raman_active": true, "kinetic_energy": "O 99%", "motion": "bends Si₂O₇ groups"}, {"frequency_cm-1": 390, "symmetry": "Ag", "relative_intensity": null, "raman_active": true, "kinetic_energy": "O 84%, Si 15%"}, {"frequency_cm-1": 391, "symmetry": "Au (∥ b)", "relative_intensity": 1, "raman_active": false, "kinetic_energy": "O 92%", "motion": "bends Si₂O₇ groups"}, {"frequency_cm-1": 396, "symmetry": "Bu (⊥ b)", "relative_intensity": 16, "raman_active": false, "kinetic_energy": "O 53%, Ti 43%", "motion": "stretches Ti–O"}, {"frequency_cm-1": 415, "symmetry": "Ag", "relative_intensity": null, "raman_active": true, "kinetic_energy": "O 91%"}, {"frequency_cm-1": 418, "symmetry": "Bg", "relative_intensity": null, "raman_active": true, "kinetic_energy": "O 98%", "motion": "stretches Ti–O"}, {"frequency_cm-1": 425, "symmetry": "Bu (⊥ b)", "relative_intensity": 4, "raman_active": false, "kinetic_energy": "Ti 49%, O 44%"}, {"frequency_cm-1": 429, "symmetry": "Bg", "relative_intensity": null, "raman_active": true, "kinetic_energy": "O 100%", "motion": "stretches Ti–O"}, {"frequency_cm-1": 436, "symmetry": "Au (∥ b)", "relative_intensity": 0, "raman_active": false, "kinetic_energy": "O 71%, Ti 26%", "motion": "stretches Ti–O"}, {"frequency_cm-1": 439, "symmetry": "Bu (⊥ b)", "relative_intensity": 2, "raman_active": false, "kinetic_energy": "O 54%, Ti 25%, Si 19%"}, {"frequency_cm-1": 442, "symmetry": "Ag", "relative_intensity": null, "raman_active": true, "kinetic_energy": "O 96%", "motion": "stretches Ti–O"}, {"frequency_cm-1": 449, "symmetry": "Au (∥ b)", "relative_intensity": 3, "raman_active": false, "kinetic_energy": "O 89%", "motion": "stretches Ti–O"}, {"frequency_cm-1": 466, "symmetry": "Bg", "relative_intensity": null, "raman_active": true, "kinetic_energy": "O 67%, Si 33%", "motion": "bends Si₂O₇ groups"}, {"frequency_cm-1": 468, "symmetry": "Bu (⊥ b)", "relative_intensity": 29, "raman_active": false, "kinetic_energy": "O 81%, Ti 15%", "motion": "stretches Ti–O"}, {"frequency_cm-1": 471, "symmetry": "Au (∥ b)", "relative_intensity": 0, "raman_active": false, "kinetic_energy": "O 97%", "motion": "stretches Ti–O"}, {"frequency_cm-1": 476, "symmetry": "Ag", "relative_intensity": null, "raman_active": true, "kinetic_energy": "O 81%, Si 19%", "motion": "bends Si₂O₇ groups"}, {"frequency_cm-1": 477, "symmetry": "Au (∥ b)", "relative_intensity": 2, "raman_active": false, "kinetic_energy": "O 59%, Si 31%", "motion": "bends Si₂O₇ groups"}, {"frequency_cm-1": 481, "symmetry": "Bu (⊥ b)", "relative_intensity": 2, "raman_active": false, "kinetic_energy": "O 75%", "motion": "bends Si₂O₇ groups"}, {"frequency_cm-1": 498, "symmetry": "Bu (⊥ b)", "relative_intensity": 40, "raman_active": false, "kinetic_energy": "O 71%, Si 21%", "motion": "bends Si₂O₇ groups"}, {"frequency_cm-1": 509, "symmetry": "Bu (⊥ b)", "relative_intensity": 3, "raman_active": false, "kinetic_energy": "O 84%", "motion": "stretches Ti–O"}, {"frequency_cm-1": 512, "symmetry": "Ag", "relative_intensity": null, "raman_active": true, "kinetic_energy": "O 67%, Si 33%", "motion": "bends Si₂O₇ groups"}, {"frequency_cm-1": 514, "symmetry": "Bg", "relative_intensity": null, "raman_active": true, "kinetic_energy": "O 88%"}, {"frequency_cm-1": 536, "symmetry": "Bu (⊥ b)", "relative_intensity": 15, "raman_active": false, "kinetic_energy": "O 55%, Si 24%, Ti 20%", "motion": "stretches Ti–O"}, {"frequency_cm-1": 537, "symmetry": "Ag", "relative_intensity": null, "raman_active": true, "kinetic_energy": "O 88%", "motion": "stretches Ti–O"}, {"frequency_cm-1": 540, "symmetry": "Ag", "relative_intensity": null, "raman_active": true, "kinetic_energy": "O 86%", "motion": "bends Si₂O₇ groups"}, {"frequency_cm-1": 547, "symmetry": "Au (∥ b)", "relative_intensity": 7, "raman_active": false, "kinetic_energy": "O 66%, Si 24%", "motion": "bends Si₂O₇ groups"}, {"frequency_cm-1": 552, "symmetry": "Bg", "relative_intensity": null, "raman_active": true, "kinetic_energy": "O 81%, Si 19%", "motion": "bends Si₂O₇ groups"}, {"frequency_cm-1": 565, "symmetry": "Ag", "relative_intensity": null, "raman_active": true, "kinetic_energy": "O 96%", "motion": "stretches Ti–O"}, {"frequency_cm-1": 576, "symmetry": "Bu (⊥ b)", "relative_intensity": 14, "raman_active": false, "kinetic_energy": "O 79%, Ti 20%", "motion": "stretches Ti–O"}, {"frequency_cm-1": 606, "symmetry": "Bu (⊥ b)", "relative_intensity": 13, "raman_active": false, "kinetic_energy": "O 66%, Ti 29%", "motion": "stretches Ti–O"}, {"frequency_cm-1": 658, "symmetry": "Ag", "relative_intensity": null, "raman_active": true, "kinetic_energy": "O 98%", "motion": "stretches Ti–O"}, {"frequency_cm-1": 668, "symmetry": "Bu (⊥ b)", "relative_intensity": 0, "raman_active": false, "kinetic_energy": "Si 63%, O 33%", "motion": "stretches Si–O symmetrically"}, {"frequency_cm-1": 674, "symmetry": "Ag", "relative_intensity": null, "raman_active": true, "kinetic_energy": "Si 60%, O 40%", "motion": "stretches Si–O symmetrically"}, {"frequency_cm-1": 846, "symmetry": "Bu (⊥ b)", "relative_intensity": 22, "raman_active": false, "kinetic_energy": "O 85%", "motion": "stretches Si–O"}, {"frequency_cm-1": 859, "symmetry": "Ag", "relative_intensity": null, "raman_active": true, "kinetic_energy": "O 86%", "motion": "stretches Si–O"}, {"frequency_cm-1": 873, "symmetry": "Au (∥ b)", "relative_intensity": 36, "raman_active": false, "kinetic_energy": "O 60%, Si 40%", "motion": "stretches Si–O antisymmetrically"}, {"frequency_cm-1": 876, "symmetry": "Bg", "relative_intensity": null, "raman_active": true, "kinetic_energy": "O 61%, Si 39%", "motion": "stretches Si–O antisymmetrically"}, {"frequency_cm-1": 914, "symmetry": "Bu (⊥ b)", "relative_intensity": 30, "raman_active": false, "kinetic_energy": "O 71%, Si 28%", "motion": "stretches Si–O"}, {"frequency_cm-1": 924, "symmetry": "Au (∥ b)", "relative_intensity": 32, "raman_active": false, "kinetic_energy": "O 58%, Si 42%", "motion": "stretches Si–O antisymmetrically"}, {"frequency_cm-1": 926, "symmetry": "Bg", "relative_intensity": null, "raman_active": true, "kinetic_energy": "O 59%, Si 41%", "motion": "stretches Si–O antisymmetrically"}, {"frequency_cm-1": 940, "symmetry": "Ag", "relative_intensity": null, "raman_active": true, "kinetic_energy": "O 73%, Si 26%", "motion": "stretches Si–O"}, {"frequency_cm-1": 983, "symmetry": "Bu (⊥ b)", "relative_intensity": 14, "raman_active": false, "kinetic_energy": "O 68%, Si 32%", "motion": "stretches Si–O antisymmetrically"}, {"frequency_cm-1": 999, "symmetry": "Ag", "relative_intensity": null, "raman_active": true, "kinetic_energy": "O 60%, Si 40%", "motion": "stretches Si–O antisymmetrically"}, {"frequency_cm-1": 1034, "symmetry": "Bu (⊥ b)", "relative_intensity": 40, "raman_active": false, "kinetic_energy": "O 61%, Si 38%", "motion": "stretches Si–O antisymmetrically"}, {"frequency_cm-1": 1051, "symmetry": "Ag", "relative_intensity": null, "raman_active": true, "kinetic_energy": "O 69%, Si 31%", "motion": "stretches Si–O antisymmetrically"}, {"frequency_cm-1": 1143, "symmetry": "Ag", "relative_intensity": null, "raman_active": true, "kinetic_energy": "O 84%, Si 16%", "motion": "stretches Si–O antisymmetrically"}, {"frequency_cm-1": 1148, "symmetry": "Bu (⊥ b)", "relative_intensity": 41, "raman_active": false, "kinetic_energy": "O 82%, Si 17%", "motion": "stretches Si–O antisymmetrically"}]}, "structure": {"cell": {"a": 13.616, "b": 5.727, "c": 11.164, "beta": 100.71}, "sites": [["La", "4i", 0.1432, 0, 0.2585], ["La", "4i", 0.4298, 0, 0.2544], ["Ti", "2a", 0, 0, 0], ["Ti", "2b", 0, 0.5, 0], ["Ti", "2c", 0, 0, 0.5], ["Ti", "4e", 0.25, 0.25, 0], ["Si", "4i", 0.2038, 0, 0.7294], ["Si", "4i", 0.3608, 0, 0.544], ["O", "4i", 0.0901, 0, 0.6584], ["O", "4i", 0.1498, 0, 0.0214], ["O", "4i", 0.2806, 0, 0.6356], ["O", "4i", 0.3116, 0, 0.4031], ["O", "4i", 0.3592, 0, 0.0262], ["O", "8j", 0.0218, 0.2563, 0.1311], ["O", "8j", 0.0709, 0.2683, 0.4131], ["O", "8j", 0.2245, 0.2347, 0.8117]], "relaxed_in": "r²SCAN+U (U = 1.4 eV on Ti)", "starting_structure": "a calculated one from the Materials Project"}, "ground_state": {"method": "r²SCAN+U", "program": "dft", "energy_above_hull_meV_per_atom": 0, "magnetic_order": "ferrimagnetic", "kind_of_order_is_decided_in_this_method": false}, "notes_on_the_results": {"notes": ["HSE06 gave no electronic permittivity. In HSE06 this magnet came out with no gap, or almost none. Its states weren't searched in that functional, so that needn't be the lowest. So PBEsol stood in for HSE06, with a U of 4 eV on Ti. In our tests PBEsol+U's value was 8 to 34% above HSE06's in seven magnets, and 81% in one with a narrow gap, so it doesn't compare well with another crystal's in HSE06.", "The Born charges, as means over directions and each element's atoms, are 4.22 for La, 4.04 for Ti, 3.55 for Si and −2.33 for O. A line's dipole needn't follow from the mean Born charges, since their principal values run from −2.66 to 12.64 for Ti and from −4.20 to −1.32 for O.", "The remaining notes are on the crystal's structure and ground state.", "The magnetic order is undecided, since the lowest states are too close to rank with confidence."]}, "run_times": {"this_property": ["r²SCAN+U finite-difference Γ-point phonons with their ground state (35 atoms, 100 k-points, spin-polarised): 3.6 h on 16 vCPUs (AMD EPYC).", "r²SCAN+U single point with Berry-phase polarisation, 106 runs (35 atoms, 140 k-points, spin-polarised): 6.8 to 15 min each on 16 vCPUs (AMD EPYC), summing to 17 h.", "HSE06 single point (35 atoms, 24 k-points, spin-polarised): 75 min on 16 vCPUs (AMD EPYC).", "PBEsol+U single point, 3 runs (35 atoms, spin-polarised): from 14 s (24 k-points) to 45 s (100 k-points) on 16 vCPUs (AMD EPYC), summing to 77 s.", "PBEsol+U search for the lowest filling of the orbitals (35 atoms, 6 k-points, spin-polarised, light settings): 2.8 min on 4 vCPUs (AMD EPYC).", "PBEsol+U single point with band energies, 2 runs (35 atoms, 100 k-points, spin-polarised): 57 s (bands at 29 k-points) and 84 s (bands at 109 k-points) on 16 vCPUs (AMD EPYC).", "PBEsol+U DFPT permittivity and Born charges with their ground state (35 atoms, 72 k-points, 480-point k-mesh for the field's response in a reduced basis, spin-polarised): 47 min on 32 vCPUs (Intel Xeon).", "Together these used 376 vCPU-hours."]}}